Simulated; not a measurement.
{"formula": "CdInSbS", "space_group": "R3m", "property": "surface energy and work function", "of": {"face": "(1 1 -2 0)", "termination": "CdInSbS, with CdInSbS at 2.21 Å beneath it as cut"}, "method": {"name": "r²SCAN+rVV10 on a slab", "program": "dft", "known_error": "In our r²SCAN tests, work functions were 0.2 eV too low on average and up to 0.7 (37 faces of 16 crystals), and five elements' mean surface energies within 21% of measurement; compounds' are untested."}, "notes": ["The surface stress is rough: in our test on one face of a metal, it went from 0.8 to 1.9 N/m with the mesh and the thickness.", "The cut breaks 3.7 Cd–S (2.66 Å) and 3.7 In–Sb (2.75 Å) bonds per nm², for the two new faces together.", "The slab is bare and stoichiometric. A learned potential (PET-OMat) chose its cut and starting positions, from which r²SCAN+rVV10 relaxed it. A reconstruction may have been missed, and no other thickness was tried.", "The values leave out spin–orbit coupling."], "caution": "Some of these results are doubtful; see the notes after them.", "structure": {"cell": {"a": 4.421, "c": 21.256}, "sites": [["Cd", "3a", 0, 0, 0], ["In", "3a", 0, 0, 0.4879], ["Sb", "3a", 0, 0, 0.869], ["S", "3a", 0, 0, 0.3689]], "relaxed_in": "r²SCAN+rVV10", "starting_structure": "a guess, made by putting other elements into a structure that a learned potential had relaxed, and scaling its cell", "slab": {"atoms": 28, "thickness_A": 15.5, "surface_cell": {"a": 7.53, "b": 7.66, "gamma": 109.8}}}, "values": {"surface_energy_J_per_m2": 0.41, "work_function_eV": null, "tensile_surface_stress_averaged_over_directions_N_per_m": 0.4, "outer_atoms_move_out_from_slab_middle_A": {"Cd": -0.73, "In": -0.41, "Sb": 0.54, "S": -0.32}}, "ground_state": {"method": "r²SCAN+rVV10", "program": "dft", "energy_above_hull_meV_per_atom": 70, "magnetic_order": "none"}, "notes_on_the_results": {"notes": ["The crystal has next to no gap, but the slab has one of 0.83 eV, and its Fermi level is taken at the middle of that. So its levels are unreliable, and aren't given as values.", "The remaining notes are on the crystal's structure and ground state.", "The ground state's bands, in r²SCAN+rVV10, touch or overlap only slightly, and that functional can close a real gap."]}, "run_times": {"this_property": ["The learned potential PET-OMat, first guess at the structure, which DFT may not use (4 atoms): 8 s on 4 vCPUs (AMD EPYC).", "The learned potential PET-OMat, screening and relaxations of candidate slabs, 3 runs (at most 112 atoms): from 33 s (1 face) to 2.4 min (12 faces) on 16 vCPUs (AMD EPYC), summing to 3.7 min.", "r²SCAN+rVV10 relaxation in a fixed cell, 4 runs (cell with vacuum): from 12 s (8 atoms, 81 k-points, 5 steps) to 2.7 min (32 atoms, 25 k-points, 11 steps) on 16 vCPUs (AMD EPYC), summing to 4.8 min.", "r²SCAN+rVV10 single point, 4 runs: from 41 s (16 atoms, 104 k-points, cell with vacuum) to 2.1 min (32 atoms, 56 k-points, cell with vacuum) on 16 vCPUs (AMD EPYC), summing to 5.0 min.", "r²SCAN+rVV10 single point, 4 runs: from 20 s (8 atoms, 169 k-points, cell with vacuum) to 91 s (4 atoms, 1,920 k-points) on 4 vCPUs (AMD EPYC), summing to 4.1 min.", "r²SCAN+rVV10 single point with band energies, 3 runs (cell with vacuum): from 71 s (16 atoms, 104 k-points, bands at 32 k-points) to 2.2 min (28 atoms, 64 k-points, bands at 20 k-points) on 16 vCPUs (AMD EPYC), summing to 5.5 min.", "Together these used 5.3 vCPU-hours.", "These runs were for 4 cuts of its faces together."]}}